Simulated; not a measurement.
{"formula": "Ti3Zn4Ga2", "space_group": "C2/m", "property": "electric field gradients and quadrupole couplings", "method": {"name": "r²SCAN", "program": "dft", "known_error": "In our tests on 74 crystals, 83 quadrupole couplings of various elements lay typically 10% from the measured ones, and within 25% four times in five, though small ones can be far off."}, "notes": ["The gradients are for atoms at rest. Vzz is the tensor's principal value of largest size. A coupling is the size of eQVzz/h, for the isotope's tabulated quadrupole moment Q (Stone, IAEA, INDC(NDS)-0833, 2021). A site's number counts its element's sites in the structure's order."], "structure": {"cell": {"a": 9.363, "b": 4.202, "c": 7.85, "beta": 119.09}, "sites": [["Ti", "2a", 0, 0, 0], ["Ti", "4i", 0.3321, 0, 0.3341], ["Zn", "4i", 0.0521, 0, 0.3874], ["Zn", "4i", 0.2764, 0, 0.9459], ["Ga", "4i", 0.39, 0, 0.7241]], "relaxed_in": "r²SCAN", "starting_structure": "a calculated one from the Alexandria database"}, "values": {"sites": {"Ti1": {"Vzz_1e21_V_per_m2": -6.94, "asymmetry": 0.06, "isotope": "49Ti", "quadrupole_coupling_size_MHz": 41.5, "highest_NQR_line_MHz": 8.88}, "Ti2": {"Vzz_1e21_V_per_m2": -7.03, "asymmetry": 0.03, "isotope": "49Ti", "quadrupole_coupling_size_MHz": 42.0, "highest_NQR_line_MHz": 9.0}, "Zn1": {"Vzz_1e21_V_per_m2": 3.51, "asymmetry": 0.48, "isotope": "67Zn", "quadrupole_coupling_size_MHz": 10.3, "highest_NQR_line_MHz": 2.98}, "Zn2": {"Vzz_1e21_V_per_m2": 4.02, "asymmetry": 0.44, "isotope": "67Zn", "quadrupole_coupling_size_MHz": 11.9, "highest_NQR_line_MHz": 3.44}, "Ga": {"Vzz_1e21_V_per_m2": 5.6, "asymmetry": 0.04, "Vzz_axis": "at 89° to its shortest bond (to Zn)", "isotope": "69Ga", "quadrupole_coupling_size_MHz": 23.2, "highest_NQR_line_MHz": 11.6}}}, "ground_state": {"method": "r²SCAN", "program": "dft", "energy_above_hull_meV_per_atom": 34, "magnetic_order": "none"}, "notes_on_the_results": {"notes": ["By Löwdin's projections, Ga's p orbital along the axis of Vzz holds 1.05 electrons, and the two across it 1.11 each on average. These counts move charge from anions to cations, so they compare only between sites with like neighbours, and to about 0.03 electron. In our tests an imbalance of under 0.2 electron followed the gradient poorly.", "At Ti1, Ti2, Zn1 and Zn2, a coarser mesh of k-points may change the gradient by up to a quarter, or by 0.04 × 10²¹ V/m² where it is small."]}, "run_times": {"this_property": ["r²SCAN single point with electric field gradients, 2 runs (9 atoms): 36 s (1,536 k-points) and 46 s (3,200 k-points) on 16 vCPUs.", "r²SCAN single point (9 atoms, 720 k-points): 26 s on 16 vCPUs (Intel Xeon).", "Together these used 29 vCPU-minutes."]}}